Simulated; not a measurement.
{"fragment": "CF2C(O)CC(CF3)O", "formula": "C5O2F5", "face": "Rh(100)", "about": "Part of a network of reactions for the thermal atomic layer deposition of Rh on itself. The slab was cut from the crystal at rev-vdW-DF2's lattice (a = 3.811 Å), and is 7.6 Å thick, with its lowest 60% of atoms held. In rev-vdW-DF2 its surface energy is 14% above that of the lowest face that was tried, (111). In rev-vdW-DF2's tests of this slab with Cl, CO and an adatom, a finer k-mesh than the energies' moved an energy of adsorption by up to 0.01 eV (0.6%), a wider cell (where the site was the same) by 0.007 eV (0.4%), and more held layers by 0.02 eV (1.1%), where the percentages are of those energies' mean size.", "method": "Plane-wave PAW DFT. rev-vdW-DF2 made the structures and vibrations, from starts that learned potentials proposed, and r²SCAN+rVV10, optB88-vdW and RPBE are single points on those structures. optB88-vdW is close kin to rev-vdW-DF2, so their agreement shows little, and RPBE has no dispersion, so it binds large fragments too weakly. A star marks what is adsorbed. Each fragment is alone in its cell on a clean face, where a film that grows is crowded and rough. Energies are electronic, with no zero-point energy unless they say so. The slab is Rh125, with its lowest 75 atoms held, in a cell of 1.82 nm² by 25 Å, with a dipole correction. Its k-mesh is 2×2 shifted for structures and 3×3 shifted for energies, which are extrapolated from a Gaussian smearing of 0.2 eV. Each energy had a search for lower electronic states. rev-vdW-DF2's also tested for a magnet, and the other methods have spin only where it found one. Free molecules and solids were relaxed in rev-vdW-DF2 too, in cells and meshes of their own, and each method has one cutoff for them and the slab. Atoms count as bonded within 1.22 times the sum of their covalent radii plus 0.1 Å, and hollows of different stacking aren't told apart. Wavenumbers are with the slab held still, so by the reduced mass the stretch of a bond to one of its atoms is too low, by up to about half where that atom is much the lighter.", "search": "The learned potential PET-MAD relaxed 112 starts, which were made by docking it at random sites. It then tried 96 changes to the lowest. Another learned potential relaxed 144 more starts. DFT relaxed 3 of the proposed structures.", "known_errors": ["Against 9 binding energies of H, O and small molecules on Ru, Rh and Ir, derived from measurements, the mean absolute error was 0.33 eV (29% of the mean size) in rev-vdW-DF2, 0.49 (43%) in r²SCAN+rVV10, 0.33 (29%) in optB88-vdW and 0.29 (25%) in RPBE. In rev-vdW-DF2, all of them were too strong. RPBE's error is mostly that of NH₃ and two alkanes, which it binds too weakly or not at all. In rev-vdW-DF2, 7 differences between them of over 0.2 eV (0.61 on average) were 25% off, and 100% had the right sign. So rev-vdW-DF2 missed our pass mark (0.2 eV and 25%, with differences under 50% off and 85% right in sign). Trends between faces are barely tested. No measured case had a halogen, a precursor or a large ligand, or was on Mo or a compound.", "A random 75 early fragments were searched again, about three times as hard and from another seed. In rev-vdW-DF2 that found a state over 0.1 eV lower (3% of a mean formation energy) in 6 of them, by at most 0.8 eV. The larger ones among them had had about 50 to 65 starts on PET-MAD, where later ones have 112."], "first_starts_that_became_something_else_on_PET-MAD": {"CF3C(O)CC(CF)O* + F*": 3, "cyclo[C(C(CF3)(O))C(O)CF2]*": 3, "cyclo[C(CF3)(O)CC(O)CF2]*": 2, "CF3C(O)CCO* + CF2*": 2, "others": 3}, "formation_energy_eV": {"reaction": "2 H2O(g) + 5 CH4(g) + 5 HF(g) → CF2C(O)CC(CF3)O* + 14.5 H2(g)", "rev-vdW-DF2": 8.28, "r²SCAN+rVV10": 8.62, "optB88-vdW": 8.05, "RPBE": 11.51, "range": "3.46 eV, 38% of their mean size (0.57 eV without RPBE)", "signs": "agree"}, "in_rev-vdW-DF2": {"bonded": "O to 1 Rh; C to 1 Rh (×3); C to 2 Rh; O to 2 Rh", "bonds_to_the_slab_Å": {"O1–Rh(s)": [2.06], "C2–Rh(s)": [2.47], "C3–Rh(s)": [1.99, 2.11], "C4–Rh(s)": [2.2], "O5–Rh(s)": [2.11, 2.2], "C10–Rh(s)": [2.06]}, "own_bonds_Å": {"O1–C2": 1.3, "C2–C3": 1.49, "C3–C4": 1.44, "C4–O5": 1.37, "C4–C6": 1.53, "C6–F7": 1.35, "C6–F8": 1.35, "C6–F9": 1.36, "C2–C10": 1.49, "C10–F11": 1.36, "C10–F12": 1.35}, "bader_charge_e": -1.17, "bader_charges_e": {"O1": -1.0, "C2": 0.74, "C3": -0.2, "C4": 0.53, "O5": -0.96, "C6": 1.77, "F7": -0.63, "F8": -0.63, "F9": -0.61, "C10": 1.08, "F11": -0.63, "F12": -0.62}, "work_function_eV": {"clean": 5.37, "with_it": 5.7}, "d_band_centre_of_the_bonded_atoms_when_clean_eV": -1.69, "largest_move_of_a_slab_atom_Å": 0.14, "wavenumbers_cm-1": "32 49 66 73 120 150 163 189 197 206 264 293 336 352 384 429 450 471 490 539 556 587 630 649 669 764 811 989 1039 1071 1077 1113 1166 1196 1277 1313", "poses_and_their_eV_above_it_on_the_structures_mesh": [["O to 1 Rh; C to 1 Rh (×3); C to 2 Rh; O to 2 Rh", 0.0], ["O to 1 Rh; C to 2 Rh; C to 1 Rh (×2); O to 2 Rh", 0.16], ["C to 2 Rh; C to 1 Rh (×2); O to 2 Rh", 0.37]], "structure_Å": "O1 0.00 0.00 2.08; C2 -1.11 -0.66 1.95; C3 -1.17 -2.08 1.49; C4 -0.48 -3.26 1.93; O5 -0.93 -4.51 1.62; C6 0.38 -3.31 3.19; F7 1.09 -2.18 3.38; F8 1.25 -4.35 3.17; F9 -0.42 -3.47 4.28; C10 -2.39 0.07 2.17; F11 -3.41 -0.65 2.71; F12 -2.27 1.22 2.87; Rh(s) 0.35 0.36 0.08; Rh(s) -2.43 0.34 0.13; Rh(s) -2.45 -2.33 -0.01; Rh(s) 0.39 -2.39 0.10; Rh(s) -2.40 -5.02 0.07; Rh(s) 0.37 -5.06 0.05"}, "run_times": ["a search for a fragment's poses with the learned potential PET-MAD (137 atoms): 1,431 s on 16 vCPUs (AMD EPYC).", "relaxations with a learned potential, and not DFT (137 atoms): 41 s on one shared H100.", "rev-vdW-DF2 relaxation of a slab, 4 runs (125 to 137 atoms): 209 to 500 s each on 16 vCPUs (AMD EPYC, Intel Xeon).", "a run of the DFT code that needed more memory, 2 runs (125 to 137 atoms): 557 to 912 s each on 16 vCPUs (Intel Xeon).", "rev-vdW-DF2 single point on a slab, with a search for lower electronic states, 2 runs (125 to 137 atoms): 490 to 1,073 s each on 32 vCPUs (AMD EPYC, Intel Xeon).", "r²SCAN+rVV10 single point on a slab, with a search for lower electronic states, 2 runs (125 to 137 atoms): 561 to 579 s each on 16 vCPUs (Intel Xeon).", "optB88-vdW single point on a slab, with a search for lower electronic states, 2 runs (125 to 137 atoms): 151 to 212 s each on 16 vCPUs (AMD EPYC).", "RPBE single point on a slab, with a search for lower electronic states, 2 runs (125 to 137 atoms): 285 to 324 s each on 16 vCPUs (Intel Xeon).", "rev-vdW-DF2 single point on a slab, with a search for lower electronic states (125 atoms): 210 s on 16 vCPUs (Intel Xeon).", "rev-vdW-DF2 force constants of an adsorbate by finite differences in the DFT code, 2 runs (137 atoms): 3,049 to 5,852 s each on 16 vCPUs (Intel Xeon)."]}